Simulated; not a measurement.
{"formula": "YMg2Au2Ga2", "space_group": "R-3m", "property": "Bader charges", "method": {"name": "r²SCAN, with Bader's analysis of the density", "program": "our DFT code", "known_error": "In our tests on over 100 crystals, our DFT code's and VASP's mean charges of an element differed by 0.01 e in the median, and by about 0.3 e at most, in perchlorates, where our DFT code's match a calculation with all the electrons."}, "notes": ["A Bader charge is not an oxidation state: in a salt it's usually smaller, and in an alloy it also counts how the atoms share the space.", "Our own script averages the atoms' charges, and gives any maximum of the density on a bond between two like atoms of a non-metal or metalloid to those atoms.", "Electrons between the atoms, as in an electride, count as an atom's unless the density has a maximum there.", "The values leave out spin–orbit coupling."], "values": {"mean_charges_e": {"Y": 1.71, "Mg": 1.54, "Au": -2.21, "Ga": -0.18}, "mean_basin_volumes_Å3": {"Y": 16.2, "Mg": 6.9, "Au": 34.5, "Ga": 20.3}}, "structure": {"cell": {"a": 4.431, "c": 24.609}, "sites": [["Y", "3a", 0, 0, 0], ["Mg", "6c", 0, 0, 0.1338], ["Au", "6c", 0, 0, 0.2489], ["Ga", "6c", 0, 0, 0.4041]], "relaxed_in": "r²SCAN", "starting_structure": "a calculated one from the Alexandria database"}, "ground_state": {"method": "r²SCAN", "program": "our DFT code", "energy_above_hull_meV_per_atom": 63, "magnetic_order": "none"}, "run_times": {"this_property": ["Our DFT code, r²SCAN single point with Bader charges (7 atoms, 722 k-points): 22 s on 4 vCPUs (AMD EPYC)."]}}